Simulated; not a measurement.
{"material": "amorphous Al₀.₈Mg₀.₂O₁.₄ on Ge", "family": "amorphous insulators on silicon, germanium and other cubic channels", "design": {"channel": "Ge", "host": "Al", "guest": "Mg", "share": 0.2, "nitrogen": 0}, "what": "one periodic stack of amorphous Al₀.₈Mg₀.₂O₁.₄ and Ge(001), with two interfaces", "formula": "Al52Mg13Ge88O107", "method": "A stack is periodic, with two abrupt interfaces on Ge(001), and has no native oxide, interlayer, hydrogen or fixed charge. The insulator has just enough extra anions to take the electrons of the faces' cut bonds. The insulator was melted and quenched between the faces by the learned potential PET-MAD, with every mass set to 25 u, under restraints that keep the channel whole, its back bonds free of anions, the anions apart and the film unpolarised. Then r²SCAN relaxed it for up to about eight steps at one k-point, with the channel's inner planes held, and lined up the two sides by the potentials at their atoms. The insulator's edges are medians over 6 cells of the glass alone, which PET-MAD quenched and r²SCAN relaxed. They are from PBE0 with 1/ε∞ of exact exchange, in one snapshot of PET-MAD's zero-point and 300 K vibrations. The channel's edges are HSE06's at r²SCAN's lattice, with the valence edge raised as spin–orbit coupling raises r²SCAN's. The code is our DFT code, but for the channel's lattice and spin–orbit shift and the glass's ε∞, which are VASP's.", "check_against_measurements": {"summary": "This method failed its check, against internal photoemission from one group on 12 channels and photoemission from seven groups on silicon. Between channels, a change in the insulator's conduction edge over the channel's valence edge was 0.68 eV off (root mean square), where 0.5 was allowed and predicting no change gives 0.70. A change of insulator was 0.69 eV off for electrons, against 0.64, and 0.87 for holes, against 0.92. Without silica, both were about twice as far off as predicting no change. Against internal photoemission, the conduction edges of insulators other than silica lay 0.5 eV too low on silicon, on average, and 0.5 eV too high on germanium. Barriers for holes were 0.7 eV too high on average, and Al₂O₃'s and HfO₂'s on silicon 0.9 to 2.3 eV too high. Nine of the alloy channels weren't compared, SiGe among them. The channel's gap, which the barrier for electrons subtracts, is unchecked, as are the density, the permittivity and the bonds.", "properties": {}}, "caveats": ["The potential feels no long-range field, and it sets where the ions near the interface end up, and so the interface's dipole. Melting eight pairs again in r²SCAN moved their mean barriers by up to 0.7 eV, and the standard errors leave that out.", "A stack has a gap if r²SCAN gives it over 0.3 eV at its one k-point. The others are averaged in, and the mean is unsound if they are the majority.", "By our own rule, a cell is partly crystallised if its cations' strongest Bragg peak is over half a perfect crystal's. Glassy ones have 0.15 to 0.4 of it, and some lie between.", "The hybrid's gaps of these glasses can miss those of real films by about 2 eV either way. Silica's is 9.9 eV against a measured 8.9 (Afanas'ev and Stesmans, 2000)."], "against_photoemission": "This very pair wasn't compared. In the check's Al₂O₃ on Ge, the insulator's conduction edge over the channel's valence edge is 0.58 eV above one group's measured value, and the barrier for holes is 0.48 eV above what follows from that group's gap of the insulator. This design may miss by another amount.", "this_stack": {"electron_barrier_ev": 3.78, "hole_barrier_ev": 2.584, "r2scan_gap_at_one_k_point_ev": 0.582}, "mean_of_all_stacks": {"electron_barrier_ev": 2.925, "hole_barrier_ev": 3.44, "percent_with_a_gap": 70.0}, "partly_crystallised": false, "strongest_bragg_peak_of_the_cations": 0.155, "mean_atom_of_the_channel_faces": {"bonds_to_insulator_anions": 2.062, "bonds_to_insulator_cations": 0.188, "bonds_along_the_face": 0.0, "share_with_under_four_bonds": 0.0}, "largest_force_left_ev_angstrom": 0.068, "quench_ps": 13.8, "structure_from_learned_potential": {"lattice_angstrom": [[11.361, 0.0, 0.0], [0.0, 11.361, 0.0], [0.0, 0.0, 32.793]], "sites_fractional": [["Ge", 0.9826, 0.983, 0.429], ["Ge", 0.262, 0.2667, 0.4322], ["Ge", 0.0261, 0.4817, 0.449], ["Ge", 0.2842, 0.7902, 0.4339], ["Ge", 0.504, 0.9957, 0.4204], ["Ge", 0.6905, 0.2123, 0.4439], ["Ge", 0.4608, 0.4902, 0.4332], ["Ge", 0.7592, 0.77, 0.4262], ["Ge", 0.1215, 0.3751, 0.3907], ["Ge", 0.3689, 0.1275, 0.3875], ["Ge", 0.1275, 0.8757, 0.3893], ["Ge", 0.3626, 0.6316, 0.3882], ["Ge", 0.614, 0.3708, 0.3964], ["Ge", 0.8584, 0.1321, 0.3957], ["Ge", 0.6303, 0.8739, 0.3793], ["Ge", 0.8905, 0.6121, 0.3991], ["Ge", 0.9924, 0.2474, 0.3492], ["Ge", 0.246, 0.0006, 0.3456], ["Ge", 0.9994, 0.7426, 0.349], ["Ge", 0.2443, 0.5004, 0.3462], ["Ge", 0.5001, 0.2523, 0.3471], ["Ge", 0.7569, 0.0087, 0.3445], ["Ge", 0.4966, 0.7439, 0.3443], ["Ge", 0.7516, 0.4976, 0.3523], ["Ge", 0.125, 0.125, 0.3031], ["Ge", 0.375, 0.375, 0.3031], ["Ge", 0.125, 0.625, 0.3031], ["Ge", 0.375, 0.875, 0.3031], ["Ge", 0.625, 0.125, 0.3031], ["Ge", 0.875, 0.375, 0.3031], ["Ge", 0.625, 0.625, 0.3031], ["Ge", 0.875, 0.875, 0.3031], ["Ge", 0.0, 0.0, 0.2598], ["Ge", 0.25, 0.25, 0.2598], ["Ge", 0.0, 0.5, 0.2598], ["Ge", 0.25, 0.75, 0.2598], ["Ge", 0.5, 0.0, 0.2598], ["Ge", 0.75, 0.25, 0.2598], ["Ge", 0.5, 0.5, 0.2598], ["Ge", 0.75, 0.75, 0.2598], ["Ge", 0.125, 0.375, 0.2165], ["Ge", 0.375, 0.125, 0.2165], ["Ge", 0.125, 0.875, 0.2165], ["Ge", 0.375, 0.625, 0.2165], ["Ge", 0.625, 0.375, 0.2165], ["Ge", 0.875, 0.125, 0.2165], ["Ge", 0.625, 0.875, 0.2165], ["Ge", 0.875, 0.625, 0.2165], ["Ge", 0.0, 0.25, 0.1732], ["Ge", 0.25, 0.0, 0.1732], ["Ge", 0.0, 0.75, 0.1732], ["Ge", 0.25, 0.5, 0.1732], ["Ge", 0.5, 0.25, 0.1732], ["Ge", 0.75, 0.0, 0.1732], ["Ge", 0.5, 0.75, 0.1732], ["Ge", 0.75, 0.5, 0.1732], ["Ge", 0.125, 0.125, 0.1299], ["Ge", 0.375, 0.375, 0.1299], ["Ge", 0.125, 0.625, 0.1299], ["Ge", 0.375, 0.875, 0.1299], ["Ge", 0.625, 0.125, 0.1299], ["Ge", 0.875, 0.375, 0.1299], ["Ge", 0.625, 0.625, 0.1299], ["Ge", 0.875, 0.875, 0.1299], ["Ge", 0.0048, 0.9943, 0.0865], ["Ge", 0.2547, 0.2476, 0.0852], ["Ge", 0.0055, 0.4951, 0.0857], ["Ge", 0.2616, 0.7414, 0.0868], ["Ge", 0.4953, 0.0029, 0.0877], ["Ge", 0.7554, 0.2507, 0.089], ["Ge", 0.5071, 0.4982, 0.0849], ["Ge", 0.7588, 0.7411, 0.0846], ["Ge", 0.1401, 0.3787, 0.041], ["Ge", 0.3803, 0.1278, 0.0407], ["Ge", 0.1324, 0.8609, 0.0461], ["Ge", 0.4008, 0.6356, 0.0396], ["Ge", 0.6428, 0.3764, 0.0451], ["Ge", 0.8913, 0.1393, 0.0471], ["Ge", 0.6282, 0.8795, 0.0495], ["Ge", 0.8841, 0.6077, 0.0394], ["Ge", 0.0275, 0.2394, 0.9986], ["Ge", 0.246, 0.9921, 0.0036], ["Ge", 0.0385, 0.7122, 0.0007], ["Ge", 0.27, 0.5102, 0.9987], ["Ge", 0.5348, 0.2408, 0.0031], ["Ge", 0.7365, 0.0318, 0.0154], ["Ge", 0.5042, 0.793, 0.9961], ["Ge", 0.7626, 0.4811, 0.9935], ["O", 0.7162, 0.0537, 0.8518], ["Al", 0.0065, 0.5207, 0.8649], ["O", 0.7845, 0.957, 0.9721], ["O", 0.3558, 0.3815, 0.459], ["O", 0.5087, 0.326, 0.9602], ["O", 0.5113, 0.5857, 0.4716], ["O", 0.2204, 0.0314, 0.8223], ["O", 0.9361, 0.1568, 0.6157], ["Al", 0.0349, 0.2188, 0.5796], ["O", 0.7287, 0.4968, 0.8143], ["O", 0.0304, 0.3735, 0.5731], ["O", 0.0783, 0.0691, 0.6989], ["O", 0.4536, 0.3904, 0.7545], ["Al", 0.6116, 0.5633, 0.8433], ["Al", 0.3055, 0.623, 0.6299], ["O", 0.6574, 0.1653, 0.6559], ["Al", 0.9617, 0.0018, 0.7251], ["O", 0.639, 0.9716, 0.702], ["Al", 0.0835, 0.1396, 0.5033], ["Al", 0.8083, 0.8748, 0.4982], ["Al", 0.8979, 0.8974, 0.9425], ["O", 0.4167, 0.1565, 0.6186], ["O", 0.378, 0.3037, 0.8901], ["Al", 0.4604, 0.4119, 0.9205], ["O", 0.1197, 0.7919, 0.5541], ["Al", 0.1956, 0.878, 0.5905], ["Al", 0.7875, 0.3695, 0.8374], ["Al", 0.6759, 0.9162, 0.753], ["O", 0.1392, 0.2922, 0.8496], ["Al", 0.419, 0.1327, 0.889], ["Al", 0.3163, 0.8735, 0.9301], ["O", 0.982, 0.108, 0.8422], ["O", 0.4716, 0.7628, 0.7199], ["O", 0.6999, 0.7581, 0.7412], ["O", 0.1321, 0.4556, 0.494], ["O", 0.3772, 0.9695, 0.8936], ["O", 0.8677, 0.4309, 0.7355], ["Mg", 0.0819, 0.2315, 0.7167], ["Al", 0.2778, 0.1663, 0.5796], ["Mg", 0.6162, 0.6517, 0.9207], ["Al", 0.9614, 0.1589, 0.7906], ["Al", 0.8271, 0.7553, 0.8681], ["O", 0.8738, 0.8734, 0.4449], ["Mg", 0.6342, 0.322, 0.5503], ["O", 0.2755, 0.6893, 0.6794], ["O", 0.9463, 0.5279, 0.6424], ["O", 0.7139, 0.2554, 0.4948], ["Al", 0.411, 0.0009, 0.6228], ["O", 0.6698, 0.3129, 0.865], ["O", 0.1258, 0.1138, 0.9914], ["O", 0.1693, 0.2209, 0.6168], ["Al", 0.8176, 0.2893, 0.7468], ["O", 0.5847, 0.0954, 0.4519], ["Al", 0.9524, 0.8566, 0.7923], ["O", 0.6286, 0.1196, 0.9898], ["O", 0.9331, 0.8728, 0.6949], ["O", 0.8465, 0.3815, 0.9639], ["O", 0.5783, 0.8879, 0.7968], ["Al", 0.7791, 0.1295, 0.6193], ["Al", 0.2395, 0.5758, 0.7157], ["Al", 0.2778, 0.3922, 0.5127], ["O", 0.1955, 0.515, 0.6215], ["O", 0.6531, 0.0782, 0.7671], ["O", 0.9084, 0.3971, 0.876], ["O", 0.1593, 0.5018, 0.8885], ["O", 0.4752, 0.722, 0.5371], ["O", 0.302, 0.9969, 0.5838], ["O", 0.2827, 0.4231, 0.8159], ["O", 0.2489, 0.228, 0.702], ["O", 0.7815, 0.9766, 0.6287], ["O", 0.9012, 0.7372, 0.6097], ["O", 0.9075, 0.701, 0.7721], ["O", 0.2649, 0.727, 0.4796], ["O", 0.5652, 0.3466, 0.6025], ["Al", 0.0059, 0.4545, 0.5281], ["Al", 0.8734, 0.0176, 0.8703], ["O", 0.0132, 0.5809, 0.5587], ["O", 0.3, 0.7536, 0.5983], ["Al", 0.3773, 0.3066, 0.7131], ["O", 0.5598, 0.1122, 0.9113], ["O", 0.2834, 0.7351, 0.9139], ["O", 0.1849, 0.2294, 0.476], ["O", 0.0843, 0.5753, 0.7283], ["Mg", 0.0831, 0.0869, 0.6423], ["O", 0.0515, 0.5093, 0.8115], ["O", 0.9394, 0.652, 0.874], ["Al", 0.0525, 0.6373, 0.7766], ["O", 0.3187, 0.2817, 0.5458], ["O", 0.2929, 0.4442, 0.6979], ["Al", 0.8061, 0.1568, 0.5256], ["Al", 0.4784, 0.5703, 0.5258], ["O", 0.4616, 0.0866, 0.8365], ["Al", 0.2543, 0.3786, 0.8677], ["O", 0.8931, 0.8774, 0.8406], ["Al", 0.2245, 0.6022, 0.9237], ["O", 0.1395, 0.1263, 0.5517], ["Mg", 0.6454, 0.952, 0.9291], ["O", 0.7918, 0.8724, 0.9043], ["O", 0.023, 0.2391, 0.9433], ["Al", 0.6806, 0.1753, 0.8852], ["Mg", 0.1979, 0.3545, 0.6575], ["O", 0.8997, 0.1532, 0.7392], ["O", 0.1984, 0.9557, 0.9519], ["O", 0.3776, 0.8826, 0.9822], ["O", 0.0536, 0.0191, 0.4734], ["Mg", 0.7718, 0.5671, 0.7562], ["O", 0.1522, 0.6077, 0.9746], ["O", 0.8819, 0.774, 0.5244], ["O", 0.7081, 0.5488, 0.623], ["Al", 0.1069, 0.0831, 0.9356], ["Al", 0.9647, 0.494, 0.6966], ["O", 0.562, 0.8013, 0.9458], ["O", 0.7875, 0.0186, 0.5075], ["O", 0.3311, 0.8431, 0.812], ["O", 0.2647, 0.9093, 0.7377], ["Mg", 0.5166, 0.7676, 0.4834], ["O", 0.9833, 0.0014, 0.9159], ["O", 0.978, 0.7795, 0.9588], ["O", 0.3038, 0.6116, 0.7624], ["O", 0.6253, 0.5473, 0.7203], ["Al", 0.5783, 0.5, 0.6041], ["Mg", 0.4816, 0.7594, 0.5946], ["Al", 0.8213, 0.6337, 0.6413], ["O", 0.6745, 0.5778, 0.9681], ["Mg", 0.4543, 0.7554, 0.7829], ["O", 0.0822, 0.2539, 0.7762], ["Al", 0.1967, 0.9017, 0.7855], ["O", 0.8378, 0.9177, 0.7588], ["O", 0.8564, 0.6343, 0.6971], ["O", 0.684, 0.7973, 0.4735], ["O", 0.3306, 0.4952, 0.9454], ["O", 0.0459, 0.366, 0.6847], ["O", 0.4948, 0.3492, 0.678], ["O", 0.3467, 0.9453, 0.6668], ["O", 0.2074, 0.1287, 0.8982], ["Al", 0.3391, 0.8237, 0.7002], ["Al", 0.3905, 0.5029, 0.7851], ["Al", 0.6, 0.0338, 0.8144], ["O", 0.8472, 0.2724, 0.8008], ["Al", 0.0491, 0.5029, 0.6053], ["O", 0.0375, 0.9871, 0.775], ["Mg", 0.2978, 0.0645, 0.7082], ["O", 0.914, 0.4504, 0.4842], ["Al", 0.8917, 0.3005, 0.9203], ["Al", 0.8512, 0.7705, 0.7238], ["O", 0.4969, 0.5934, 0.8092], ["Mg", 0.2584, 0.6923, 0.5374], ["Al", 0.577, 0.4036, 0.7196], ["O", 0.4575, 0.5951, 0.6185], ["Al", 0.3562, 0.9673, 0.8392], ["O", 0.8202, 0.1677, 0.9074], ["Mg", 0.929, 0.8852, 0.6357], ["Al", 0.6584, 0.9099, 0.6516], ["O", 0.678, 0.7567, 0.6605], ["O", 0.3311, 0.5279, 0.5307], ["O", 0.5357, 0.9114, 0.6172], ["O", 0.7363, 0.1916, 0.5716], ["Al", 0.1327, 0.3748, 0.8025], ["O", 0.588, 0.4911, 0.548], ["O", 0.086, 0.9316, 0.6212], ["O", 0.6735, 0.2826, 0.7287], ["O", 0.4227, 0.8803, 0.448], ["Al", 0.5311, 0.2469, 0.6392], ["Al", 0.1366, 0.1341, 0.8506], ["O", 0.534, 0.5181, 0.8914], ["Al", 0.609, 0.1296, 0.7158], ["O", 0.9539, 0.2061, 0.5247], ["Al", 0.6048, 0.6953, 0.7038], ["Al", 0.9759, 0.7334, 0.5619], ["O", 0.6886, 0.6825, 0.8673], ["O", 0.0978, 0.7798, 0.7933], ["O", 0.4555, 0.1559, 0.7169]]}, "structure_after_r2scan": {"lattice_angstrom": [[11.361, 0.0, 0.0], [0.0, 11.361, 0.0], [0.0, 0.0, 32.793]], "sites_fractional": [["Ge", 0.983, 0.9778, 0.4288], ["Ge", 0.2631, 0.2594, 0.431], ["Ge", 0.029, 0.4646, 0.4459], ["Ge", 0.2852, 0.7864, 0.4339], ["Ge", 0.5045, 0.9904, 0.4201], ["Ge", 0.6892, 0.2081, 0.4428], ["Ge", 0.4591, 0.4872, 0.4337], ["Ge", 0.7614, 0.7621, 0.4237], ["Ge", 0.13, 0.3681, 0.3876], ["Ge", 0.3719, 0.1228, 0.387], ["Ge", 0.1301, 0.876, 0.3893], ["Ge", 0.3645, 0.6297, 0.3886], ["Ge", 0.6129, 0.3685, 0.397], ["Ge", 0.8591, 0.1279, 0.3966], ["Ge", 0.6316, 0.8705, 0.3792], ["Ge", 0.8936, 0.6074, 0.3975], ["Ge", 0.9907, 0.2447, 0.3484], ["Ge", 0.2461, 0.0001, 0.3448], ["Ge", 0.9999, 0.7433, 0.3485], ["Ge", 0.2463, 0.5025, 0.3451], ["Ge", 0.5002, 0.2516, 0.3468], ["Ge", 0.7568, 0.0076, 0.3443], ["Ge", 0.4962, 0.7429, 0.3439], ["Ge", 0.7512, 0.4959, 0.3514], ["Ge", 0.125, 0.125, 0.3031], ["Ge", 0.375, 0.375, 0.3031], ["Ge", 0.125, 0.625, 0.3031], ["Ge", 0.375, 0.875, 0.3031], ["Ge", 0.625, 0.125, 0.3031], ["Ge", 0.875, 0.375, 0.3031], ["Ge", 0.625, 0.625, 0.3031], ["Ge", 0.875, 0.875, 0.3031], ["Ge", 0.0, 0.0, 0.2598], ["Ge", 0.25, 0.25, 0.2598], ["Ge", 0.0, 0.5, 0.2598], ["Ge", 0.25, 0.75, 0.2598], ["Ge", 0.5, 0.0, 0.2598], ["Ge", 0.75, 0.25, 0.2598], ["Ge", 0.5, 0.5, 0.2598], ["Ge", 0.75, 0.75, 0.2598], ["Ge", 0.125, 0.375, 0.2165], ["Ge", 0.375, 0.125, 0.2165], ["Ge", 0.125, 0.875, 0.2165], ["Ge", 0.375, 0.625, 0.2165], ["Ge", 0.625, 0.375, 0.2165], ["Ge", 0.875, 0.125, 0.2165], ["Ge", 0.625, 0.875, 0.2165], ["Ge", 0.875, 0.625, 0.2165], ["Ge", 0.0, 0.25, 0.1732], ["Ge", 0.25, 0.0, 0.1732], ["Ge", 0.0, 0.75, 0.1732], ["Ge", 0.25, 0.5, 0.1732], ["Ge", 0.5, 0.25, 0.1732], ["Ge", 0.75, 0.0, 0.1732], ["Ge", 0.5, 0.75, 0.1732], ["Ge", 0.75, 0.5, 0.1732], ["Ge", 0.125, 0.125, 0.1299], ["Ge", 0.375, 0.375, 0.1299], ["Ge", 0.125, 0.625, 0.1299], ["Ge", 0.375, 0.875, 0.1299], ["Ge", 0.625, 0.125, 0.1299], ["Ge", 0.875, 0.375, 0.1299], ["Ge", 0.625, 0.625, 0.1299], ["Ge", 0.875, 0.875, 0.1299], ["Ge", 0.001, 0.9969, 0.0865], ["Ge", 0.2517, 0.2489, 0.0854], ["Ge", 0.0025, 0.4975, 0.0857], ["Ge", 0.259, 0.7434, 0.0868], ["Ge", 0.4918, 0.0044, 0.087], ["Ge", 0.7524, 0.2525, 0.0888], ["Ge", 0.5041, 0.5015, 0.0852], ["Ge", 0.7547, 0.7452, 0.0853], ["Ge", 0.1343, 0.3782, 0.0406], ["Ge", 0.3707, 0.1271, 0.0393], ["Ge", 0.1275, 0.862, 0.0463], ["Ge", 0.3956, 0.6376, 0.0385], ["Ge", 0.6375, 0.3793, 0.0452], ["Ge", 0.8834, 0.1378, 0.0457], ["Ge", 0.6235, 0.8799, 0.0479], ["Ge", 0.8779, 0.6132, 0.0406], ["Ge", 0.021, 0.24, 0.9991], ["Ge", 0.2336, 0.9914, 0.0022], ["Ge", 0.0314, 0.7162, 0.0012], ["Ge", 0.2593, 0.5155, 0.999], ["Ge", 0.5261, 0.2437, 0.0044], ["Ge", 0.7287, 0.0326, 0.0128], ["Ge", 0.4939, 0.7979, 0.9947], ["Ge", 0.7547, 0.4922, 0.9952], ["O", 0.7206, 0.0519, 0.855], ["Al", 0.9993, 0.5157, 0.863], ["O", 0.7677, 0.9567, 0.9685], ["O", 0.3525, 0.3769, 0.4588], ["O", 0.5018, 0.3275, 0.9609], ["O", 0.5072, 0.5845, 0.4718], ["O", 0.2142, 0.0339, 0.8206], ["O", 0.9275, 0.1502, 0.6127], ["Al", 0.0281, 0.2128, 0.577], ["O", 0.7116, 0.4958, 0.8131], ["O", 0.0278, 0.3678, 0.5692], ["O", 0.0649, 0.0654, 0.6978], ["O", 0.44, 0.3918, 0.7539], ["Al", 0.5933, 0.5591, 0.8419], ["Al", 0.3055, 0.6183, 0.6283], ["O", 0.6521, 0.1575, 0.655], ["Al", 0.9586, 0.992, 0.7261], ["O", 0.633, 0.9703, 0.7025], ["Al", 0.0754, 0.1293, 0.5015], ["Al", 0.8116, 0.8702, 0.495], ["Al", 0.8818, 0.893, 0.9405], ["O", 0.4091, 0.1598, 0.6178], ["O", 0.3677, 0.294, 0.8921], ["Al", 0.4481, 0.408, 0.921], ["O", 0.1245, 0.7893, 0.5538], ["Al", 0.195, 0.8748, 0.5917], ["Al", 0.7731, 0.3713, 0.8372], ["Al", 0.6808, 0.914, 0.752], ["O", 0.1232, 0.2895, 0.85], ["Al", 0.4257, 0.1318, 0.8878], ["Al", 0.3042, 0.8769, 0.9284], ["O", 0.9698, 0.0992, 0.8381], ["O", 0.4596, 0.7521, 0.7262], ["O", 0.6998, 0.7562, 0.7362], ["O", 0.1321, 0.4458, 0.4912], ["O", 0.3649, 0.9776, 0.893], ["O", 0.8574, 0.4291, 0.7318], ["Mg", 0.0773, 0.2234, 0.7172], ["Al", 0.2704, 0.1644, 0.578], ["Mg", 0.6039, 0.6477, 0.9201], ["Al", 0.9464, 0.1732, 0.791], ["Al", 0.8162, 0.7415, 0.8663], ["O", 0.876, 0.8639, 0.4417], ["Mg", 0.6296, 0.311, 0.5494], ["O", 0.2776, 0.6803, 0.679], ["O", 0.9432, 0.5081, 0.6378], ["O", 0.711, 0.2512, 0.4936], ["Al", 0.4059, 0.0028, 0.6212], ["O", 0.6562, 0.3036, 0.8617], ["O", 0.1077, 0.1075, 0.9908], ["O", 0.1601, 0.2171, 0.6147], ["Al", 0.8083, 0.2891, 0.7446], ["O", 0.5805, 0.0953, 0.4505], ["Al", 0.9548, 0.8377, 0.7898], ["O", 0.6189, 0.1234, 0.9915], ["O", 0.9294, 0.8666, 0.6935], ["O", 0.8533, 0.4084, 0.966], ["O", 0.5905, 0.8842, 0.7982], ["Al", 0.7716, 0.119, 0.618], ["Al", 0.2252, 0.5634, 0.7113], ["Al", 0.2784, 0.3961, 0.5126], ["O", 0.1927, 0.5127, 0.6196], ["O", 0.6545, 0.0765, 0.7676], ["O", 0.8953, 0.398, 0.8755], ["O", 0.1497, 0.4971, 0.8891], ["O", 0.4782, 0.7203, 0.539], ["O", 0.2945, 0.9977, 0.5836], ["O", 0.2787, 0.4117, 0.819], ["O", 0.2431, 0.2186, 0.701], ["O", 0.7747, 0.9663, 0.6293], ["O", 0.9087, 0.7302, 0.6078], ["O", 0.9136, 0.691, 0.7672], ["O", 0.2598, 0.7249, 0.4794], ["O", 0.5777, 0.3429, 0.6039], ["Al", 0.0039, 0.4506, 0.5249], ["Al", 0.8717, 0.9961, 0.8641], ["O", 0.0138, 0.5769, 0.5552], ["O", 0.3029, 0.7537, 0.5997], ["Al", 0.3697, 0.3003, 0.7121], ["O", 0.5595, 0.1059, 0.9119], ["O", 0.2749, 0.7355, 0.9139], ["O", 0.1654, 0.2095, 0.4671], ["O", 0.0706, 0.5729, 0.7208], ["Mg", 0.0737, 0.0843, 0.6415], ["O", 0.0464, 0.5027, 0.8102], ["O", 0.9294, 0.6432, 0.8747], ["Al", 0.0718, 0.625, 0.773], ["O", 0.3125, 0.2774, 0.5424], ["O", 0.2875, 0.4359, 0.6947], ["Al", 0.7995, 0.1468, 0.5237], ["Al", 0.4773, 0.5697, 0.5265], ["O", 0.4642, 0.0824, 0.836], ["Al", 0.2415, 0.368, 0.8699], ["O", 0.8872, 0.8588, 0.8377], ["Al", 0.2146, 0.6022, 0.9227], ["O", 0.1357, 0.1245, 0.549], ["Mg", 0.6369, 0.944, 0.9244], ["O", 0.7812, 0.8558, 0.9025], ["O", 0.0142, 0.2467, 0.9448], ["Al", 0.6811, 0.1771, 0.8884], ["Mg", 0.1906, 0.3439, 0.6564], ["O", 0.8924, 0.1516, 0.7406], ["O", 0.1835, 0.9535, 0.951], ["O", 0.368, 0.8884, 0.9807], ["O", 0.0434, 0.0, 0.476], ["Mg", 0.7649, 0.5634, 0.7542], ["O", 0.1435, 0.6126, 0.9748], ["O", 0.8859, 0.7756, 0.5234], ["O", 0.705, 0.565, 0.6153], ["Al", 0.0861, 0.0805, 0.9347], ["Al", 0.958, 0.4846, 0.6933], ["O", 0.5489, 0.7992, 0.9442], ["O", 0.7819, 0.0142, 0.5008], ["O", 0.3305, 0.8457, 0.8118], ["O", 0.2612, 0.9023, 0.7365], ["Mg", 0.5217, 0.7669, 0.485], ["O", 0.9616, 0.0003, 0.9131], ["O", 0.9679, 0.7839, 0.9601], ["O", 0.2514, 0.5816, 0.7644], ["O", 0.6162, 0.5452, 0.7195], ["Al", 0.5788, 0.4957, 0.6016], ["Mg", 0.501, 0.7549, 0.6011], ["Al", 0.8321, 0.6186, 0.635], ["O", 0.6592, 0.5833, 0.9701], ["Mg", 0.4628, 0.7648, 0.7868], ["O", 0.0769, 0.2509, 0.7765], ["Al", 0.1909, 0.8941, 0.784], ["O", 0.8386, 0.913, 0.7589], ["O", 0.8469, 0.6304, 0.6898], ["O", 0.6879, 0.7883, 0.4713], ["O", 0.3195, 0.4946, 0.9464], ["O", 0.0403, 0.3558, 0.6846], ["O", 0.4892, 0.3426, 0.678], ["O", 0.3534, 0.938, 0.6664], ["O", 0.1799, 0.1246, 0.8972], ["Al", 0.3376, 0.8165, 0.7004], ["Al", 0.3705, 0.4991, 0.7855], ["Al", 0.605, 0.032, 0.815], ["O", 0.8373, 0.2827, 0.7995], ["Al", 0.0505, 0.4962, 0.6012], ["O", 0.0437, 0.9613, 0.7721], ["Mg", 0.2999, 0.0572, 0.7083], ["O", 0.9139, 0.4446, 0.4805], ["Al", 0.8834, 0.3171, 0.9235], ["Al", 0.8533, 0.7589, 0.7203], ["O", 0.476, 0.5938, 0.8087], ["Mg", 0.2691, 0.6995, 0.5382], ["Al", 0.5661, 0.402, 0.7198], ["O", 0.4534, 0.5823, 0.6153], ["Al", 0.3478, 0.9729, 0.838], ["O", 0.7992, 0.1937, 0.9193], ["Mg", 0.9258, 0.8795, 0.635], ["Al", 0.6415, 0.9142, 0.651], ["O", 0.6111, 0.7609, 0.6563], ["O", 0.3289, 0.5307, 0.5299], ["O", 0.5353, 0.929, 0.6111], ["O", 0.7259, 0.174, 0.5693], ["Al", 0.1296, 0.371, 0.8029], ["O", 0.5821, 0.4789, 0.5456], ["O", 0.0822, 0.9286, 0.6207], ["O", 0.6632, 0.2806, 0.7287], ["O", 0.4247, 0.8749, 0.448], ["Al", 0.5287, 0.2437, 0.6387], ["Al", 0.1236, 0.1306, 0.8485], ["O", 0.5201, 0.5131, 0.8911], ["Al", 0.6032, 0.1266, 0.7168], ["O", 0.9463, 0.1968, 0.5228], ["Al", 0.5895, 0.6934, 0.7038], ["Al", 0.9815, 0.731, 0.5597], ["O", 0.6739, 0.6754, 0.866], ["O", 0.1019, 0.7644, 0.7953], ["O", 0.4501, 0.1519, 0.7186]]}, "definitions": "The barrier for holes is the channel's valence edge less the insulator's, and that for electrons is the insulator's conduction edge less the channel's. By our own rule, the glass's valence edge passes over one filled level for every 20 anions, which in oxides usually puts it 0.2 to 0.7 eV under the highest, and with nitrogen can put it further. Its conduction edge passes over up to as many empty levels that are spread over fewer than ten atoms.", "run_times": ["r²SCAN and HSE06 on the channel's crystal in our DFT code (8 atoms): 44 s on 16 vCPUs (Intel Xeon).", "melt, quench and vibrations of the glass with PET-MAD, 6 runs (120 atoms): 1,024 to 1,135 s each on 4 vCPUs (Intel Xeon).", "r²SCAN relaxation of the glass in our DFT code, 6 runs (120 atoms): 125 to 513 s each on 16 vCPUs (AMD EPYC, Intel Xeon).", "levels of the glass in our DFT code, once with HSE06 and twice with dielectric-dependent PBE0, 6 runs (120 atoms): 179 to 343 s each on 16 vCPUs (AMD EPYC, Intel Xeon).", "melt and quench of the insulator on the channel with PET-MAD, 10 runs (260 atoms): 625 to 1,702 s each on 16 vCPUs (AMD EPYC, Intel Xeon).", "r²SCAN relaxation of the stack in our DFT code, 10 runs (260 atoms): 230 to 518 s each on 16 vCPUs (AMD EPYC, Intel Xeon)."]}